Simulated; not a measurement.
{"material": "Sb(0001) on B-ended HfB₂(0001) (aluminium diboride structure)", "family": "metal films on borides", "design": {"metal": "Sb(0001)", "substrate": "HfB2(0001):B"}, "interface": "Sb(0001) on B-ended HfB₂(0001) (aluminium diboride structure)", "metal_structure": "α-arsenic", "model": "A clean film on a clean face, at 0 K. It is strained to a common cell with at least six of its atoms to a layer, and never to a smaller one or a multiple of that, even where the two lattices match, so it usually meets the face at many different sites. The work of adhesion is the work to part them, or twice the metal's surface energy if that is less. The contact angle follows from it by the Young–Dupré equation.", "method": "r²SCAN+rVV10 with PAW at 450 eV, in the DFT code. The learned potential PET-MAD searched for the face's reconstruction and the film's placing, and DFT relaxed the lowest that it found, with the ceramic's lower half held and the film's outer layers rigid. There is no dipole correction. The metal's surface energy is for the film's own strain, by r²SCAN+rVV10, with its own PAW datasets and a smooth cutoff centred on 300 eV. The crystal was strained in the plane as the film is, and its planes' spacing was relaxed. A slab of eight such planes, with one cell in the plane and so no room to reconstruct, was relaxed, and counted from that crystal. With no strain that method gives 0.29 J/m², against 0.30 at 450 eV in the DFT code. Each material's crystal, the ceramic's surface energy and an insulator's band edges were calculated once beforehand, and aren't among this design's timed runs. The crystals and edges are from the DFT code, and a surface energy whose method isn't given above is from the DFT code.", "check_against_measurements": {"summary": "The work of adhesion was compared with published wetting, mostly read at second hand (Samsonov 1973, Passerone 2006 and 2007, and others). Nearly all is of liquid drops, whose works were divided by 0.78, the median ratio of the liquids' measured tensions to the calculated surface energies. On 18 pairs, changes were 1.21 J/m² off, against 1.36 for predicting none. All 18 were calculated to wet fully, though 13 were measured at over 90°, perhaps on oxidised faces. Each value is then twice the metal's surface energy, whatever the substrate. With one disputed pair, Cu on TiB₂, the method is no better than predicting no change. The height is unchecked. Those pairs are all on TiB₂, ZrB₂ and HfB₂, so the other borides are unchecked, as are films of Sb, Bi and compounds.", "properties": {"work of adhesion": {"bar": "missed, with an error in a change of 1.21 J/m² where at most 0.45 was allowed, and 55% of signs right where 80% were needed", "least_change_taken_as_resolved": "1.3 J/m²"}}}, "caution": "Some of these results are doubtful; see the notes after them.", "work_of_adhesion_J_per_m2": 0.42, "work_to_part_J_per_m2": 1.5, "work_to_part_before_sides_relax_J_per_m2": 1.68, "work_to_part_by_PET_MAD_J_per_m2": 0.58, "given_back_as_sides_relax_J_per_m2": {"film": 0.11, "ceramic": 0.07}, "contact_angle_degrees": 0, "metal_surface_energy_J_per_m2": 0.21, "ceramic_surface_energy_mean_of_both_faces_J_per_m2": 4.41, "first_layer_above_highest_ceramic_atom_angstrom": 2.18, "first_layer_to_nearest_ceramic_atom": {"Sb–Hf": {"least_angstrom": 3.66, "mean_angstrom": 4.04, "film_atoms": 7, "film_atoms_near_the_least": 1, "near_means_within_angstrom": 0.35}, "Sb–B": {"least_angstrom": 2.35, "mean_angstrom": 2.41, "film_atoms": 7, "film_atoms_near_the_least": 7, "near_means_within_angstrom": 0.35}}, "in_the_top_angstrom_of_a_cell_of_the_bare_face": "2 B", "area_angstrom2": 102.0, "film_principal_strains": [-0.0524, -0.0524], "angle_as_laid_between_film_shortest_in_plane_bond_and_face_shortest_repeat_degrees": 10.9, "k_mesh": [3, 3, 1], "crystals": ["Sb is indexed in R-3m, with a = 4.328 Å, c = 11.344 Å, as DFT relaxed it. It started from the Crystallography Open Database's entry 9009655, which PET-MAD relaxed first."], "structure_relaxed_by_PET_MAD": {"cell_angstrom": [[-9.397, 5.425, 0.0], [0.0, -10.851, 0.0], [0.0, 0.0, 31.308]], "elements": ["Hf", "Hf", "Hf", "Hf", "Hf", "Hf", "Hf", "Hf", "Hf", "Hf", "Hf", "Hf", "B", "B", "B", "B", "B", "B", "B", "B", "B", "B", "B", "B", "B", "B", "B", "B", "B", "B", "B", "B", "B", "B", "B", "B", "Hf", "Hf", "Hf", "Hf", "Hf", "Hf", "Hf", "Hf", "Hf", "Hf", "Hf", "Hf", "B", "B", "B", "B", "B", "B", "B", "B", "B", "B", "B", "B", "B", "B", "B", "B", "B", "B", "B", "B", "B", "B", "B", "B", "Hf", "Hf", "Hf", "Hf", "Hf", "Hf", "Hf", "Hf", "Hf", "Hf", "Hf", "Hf", "B", "B", "B", "B", "B", "B", "B", "B", "B", "B", "B", "B", "B", "B", "B", "B", "B", "B", "B", "B", "B", "B", "B", "B", "Sb", "Sb", "Sb", "Sb", "Sb", "Sb", "Sb", "Sb", "Sb", "Sb", "Sb", "Sb", "Sb", "Sb", "Sb", "Sb", "Sb", "Sb", "Sb", "Sb", "Sb", "Sb", "Sb", "Sb", "Sb", "Sb", "Sb", "Sb", "Sb", "Sb", "Sb", "Sb", "Sb", "Sb", "Sb", "Sb", "Sb", "Sb", "Sb", "Sb", "Sb", "Sb"], "positions_angstrom": [[-6.264, -5.425, 5.5], [-7.831, -2.713, 5.5], [-1.566, -8.138, 5.5], [-3.132, -5.425, 5.5], [-4.698, -2.713, 5.5], [-6.264, 0.0, 5.5], [-7.831, 2.713, 5.5], [-9.397, 0.0, 5.5], [-1.566, -2.713, 5.5], [-3.132, 0.0, 5.5], [-4.698, -8.138, 5.5], [-9.397, -5.425, 5.5], [-6.264, -3.617, 7.176], [-7.83, -0.904, 7.176], [-1.566, -6.33, 7.176], [-3.132, -3.617, 7.176], [-4.698, -0.904, 7.176], [-6.264, 1.808, 7.176], [-7.83, -6.33, 7.176], [-9.396, 1.808, 7.176], [-1.566, -0.904, 7.176], [-3.132, -9.042, 7.176], [-4.698, -6.33, 7.176], [-9.396, -3.617, 7.176], [-4.699, -4.521, 7.176], [-6.265, -1.808, 7.176], [-0.0, -7.233, 7.176], [-1.567, -4.521, 7.176], [-3.133, -1.808, 7.176], [-4.699, 0.905, 7.176], [-6.265, -7.233, 7.176], [-7.831, 0.905, 7.176], [-0.0, -1.808, 7.176], [-1.567, -9.946, 7.176], [-3.133, -7.233, 7.176], [-7.831, -4.521, 7.176], [-6.265, -5.425, 8.914], [-7.831, -2.713, 8.914], [-1.566, -8.138, 8.914], [-3.132, -5.425, 8.914], [-4.698, -2.713, 8.914], [-6.265, 0.0, 8.914], [-7.831, 2.713, 8.914], [-0.0, -5.425, 8.914], [-1.566, -2.713, 8.914], [-3.132, 0.0, 8.914], [-4.698, 2.713, 8.914], [0.0, 0.0, 8.914], [-6.271, -3.62, 10.651], [-7.83, -0.899, 10.654], [-1.565, -6.333, 10.653], [-3.126, -3.624, 10.65], [-4.695, -0.898, 10.65], [-6.264, 1.812, 10.668], [-7.831, 4.516, 10.668], [0.006, -3.618, 10.668], [-1.558, -0.908, 10.655], [-3.128, 1.808, 10.653], [-4.702, -6.335, 10.656], [0.0, -9.042, 10.653], [-4.7, -4.53, 10.649], [-6.268, -1.802, 10.648], [-0.002, -7.232, 10.665], [-1.564, -4.527, 10.655], [-3.123, -1.808, 10.648], [-4.693, 0.908, 10.655], [-6.265, 3.615, 10.659], [-7.829, 0.908, 10.658], [0.005, -1.811, 10.657], [-1.56, 0.907, 10.665], [-3.13, -7.238, 10.666], [-7.834, -4.52, 10.654], [-6.28, -5.421, 12.412], [-7.836, -2.695, 12.404], [-1.562, -8.137, 12.434], [-3.141, -5.438, 12.405], [-4.698, -2.711, 12.347], [-6.251, 0.015, 12.408], [-7.827, 2.714, 12.446], [0.001, -5.422, 12.42], [-1.559, -2.729, 12.407], [-3.111, -0.002, 12.402], [-4.694, 2.713, 12.422], [0.005, -0.0, 12.419], [-6.266, -3.601, 14.06], [-7.797, -0.884, 14.073], [-1.561, -6.311, 14.051], [-3.142, -3.623, 14.053], [-4.682, -0.909, 14.057], [-6.256, 1.816, 14.144], [-7.834, 4.52, 14.148], [-9.387, 1.809, 14.143], [-1.563, -0.942, 14.075], [-3.141, 1.8, 14.055], [-4.726, -6.31, 14.081], [-9.38, -3.628, 14.055], [-4.703, -4.516, 14.039], [-6.254, -1.802, 14.038], [-0.002, -7.229, 14.13], [-1.599, -4.542, 14.082], [-3.13, -1.818, 14.034], [-4.656, 0.884, 14.074], [-6.24, 3.624, 14.08], [-7.829, 0.884, 14.08], [-0.014, -1.797, 14.077], [-1.555, 0.909, 14.123], [-3.121, -7.241, 14.133], [-7.83, -4.48, 14.08], [-0.666, -3.564, 16.389], [-4.724, -2.733, 15.99], [-3.422, -6.642, 16.399], [-2.026, -10.497, 16.39], [-8.778, -1.949, 16.398], [-7.474, -5.859, 16.399], [-6.074, 1.191, 16.389], [-1.154, -5.862, 18.05], [-5.21, -4.969, 17.955], [-3.844, -8.929, 18.053], [-2.543, -2.031, 17.97], [-9.24, -4.303, 18.054], [-7.87, 2.68, 18.074], [-6.443, -1.217, 17.95], [-0.268, -1.193, 20.517], [-4.295, -0.418, 20.517], [-2.953, -4.293, 20.517], [-1.61, -8.169, 20.517], [-8.322, 0.357, 20.517], [-6.98, -3.518, 20.517], [-5.638, -7.394, 20.517], [-0.715, -3.518, 22.027], [-4.743, -2.743, 22.027], [-3.4, -6.619, 22.027], [-2.058, -10.494, 22.027], [-8.77, -1.968, 22.027], [-7.427, -5.844, 22.027], [-6.085, 1.132, 22.027], [-1.163, -5.844, 24.298], [-5.19, -5.068, 24.298], [-3.848, -8.944, 24.298], [-2.505, -1.968, 24.298], [-9.217, -4.293, 24.298], [-7.875, 2.682, 24.298], [-6.532, -1.193, 24.298], [-0.268, -1.193, 25.808], [-4.295, -0.418, 25.808], [-2.953, -4.293, 25.808], [-1.61, -8.169, 25.808], [-8.322, 0.357, 25.808], [-6.98, -3.518, 25.808], [-5.638, -7.394, 25.808]]}, "structure_relaxed_by_DFT": {"cell_angstrom": [[-9.397, 5.425, 0.0], [0.0, -10.851, 0.0], [0.0, 0.0, 31.308]], "elements": ["Hf", "Hf", "Hf", "Hf", "Hf", "Hf", "Hf", "Hf", "Hf", "Hf", "Hf", "Hf", "B", "B", "B", "B", "B", "B", "B", "B", "B", "B", "B", "B", "B", "B", "B", "B", "B", "B", "B", "B", "B", "B", "B", "B", "Hf", "Hf", "Hf", "Hf", "Hf", "Hf", "Hf", "Hf", "Hf", "Hf", "Hf", "Hf", "B", "B", "B", "B", "B", "B", "B", "B", "B", "B", "B", "B", "B", "B", "B", "B", "B", "B", "B", "B", "B", "B", "B", "B", "Hf", "Hf", "Hf", "Hf", "Hf", "Hf", "Hf", "Hf", "Hf", "Hf", "Hf", "Hf", "B", "B", "B", "B", "B", "B", "B", "B", "B", "B", "B", "B", "B", "B", "B", "B", "B", "B", "B", "B", "B", "B", "B", "B", "Sb", "Sb", "Sb", "Sb", "Sb", "Sb", "Sb", "Sb", "Sb", "Sb", "Sb", "Sb", "Sb", "Sb", "Sb", "Sb", "Sb", "Sb", "Sb", "Sb", "Sb", "Sb", "Sb", "Sb", "Sb", "Sb", "Sb", "Sb", "Sb", "Sb", "Sb", "Sb", "Sb", "Sb", "Sb", "Sb", "Sb", "Sb", "Sb", "Sb", "Sb", "Sb"], "positions_angstrom": [[-6.264, -5.425, 5.5], [-7.831, -2.713, 5.5], [-1.566, -8.138, 5.5], [-3.132, -5.425, 5.5], [-4.698, -2.713, 5.5], [-6.264, 0.0, 5.5], [-7.831, 2.713, 5.5], [-9.397, 0.0, 5.5], [-1.566, -2.713, 5.5], [-3.132, 0.0, 5.5], [-4.698, -8.138, 5.5], [-9.397, -5.425, 5.5], [-6.264, -3.617, 7.176], [-7.83, -0.904, 7.176], [-1.566, -6.33, 7.176], [-3.132, -3.617, 7.176], [-4.698, -0.904, 7.176], [-6.264, 1.808, 7.176], [-7.83, -6.33, 7.176], [-9.396, 1.808, 7.176], [-1.566, -0.904, 7.176], [-3.132, -9.042, 7.176], [-4.698, -6.33, 7.176], [-9.396, -3.617, 7.176], [-4.699, -4.521, 7.176], [-6.265, -1.808, 7.176], [-0.0, -7.233, 7.176], [-1.567, -4.521, 7.176], [-3.133, -1.808, 7.176], [-4.699, 0.905, 7.176], [-6.265, -7.233, 7.176], [-7.831, 0.905, 7.176], [-0.0, -1.808, 7.176], [-1.567, -9.946, 7.176], [-3.133, -7.233, 7.176], [-7.831, -4.521, 7.176], [-6.265, -5.425, 8.914], [-7.831, -2.713, 8.914], [-1.566, -8.138, 8.914], [-3.132, -5.425, 8.914], [-4.698, -2.713, 8.914], [-6.265, 0.0, 8.914], [-7.831, 2.713, 8.914], [0.0, -5.425, 8.914], [-1.566, -2.713, 8.914], [-3.132, 0.0, 8.914], [-4.698, 2.713, 8.914], [0.0, 0.0, 8.914], [-6.267, -3.618, 10.644], [-7.831, -0.899, 10.649], [-1.567, -6.328, 10.647], [-3.131, -3.618, 10.643], [-4.698, -0.902, 10.643], [-6.266, 1.811, 10.659], [-7.832, 4.519, 10.66], [0.003, -3.616, 10.659], [-1.561, -0.906, 10.65], [-3.133, 1.807, 10.647], [-4.703, -6.332, 10.65], [0.002, -9.042, 10.647], [-4.699, -4.524, 10.641], [-6.266, -1.806, 10.64], [-0.002, -7.232, 10.656], [-1.566, -4.524, 10.65], [-3.13, -1.808, 10.64], [-4.696, 0.906, 10.649], [-6.265, 3.617, 10.651], [-7.831, 0.905, 10.651], [0.001, -1.809, 10.65], [-1.564, 0.905, 10.656], [-3.133, -7.236, 10.657], [-7.833, -4.52, 10.65], [-6.285, -5.422, 12.393], [-7.841, -2.694, 12.386], [-1.565, -8.138, 12.396], [-3.143, -5.443, 12.389], [-4.7, -2.713, 12.346], [-6.251, 0.016, 12.388], [-7.829, 2.713, 12.434], [-0.001, -5.426, 12.413], [-1.56, -2.732, 12.39], [-3.112, -0.001, 12.385], [-4.695, 2.714, 12.414], [-0.0, -0.0, 12.415], [-6.27, -3.603, 14.043], [-7.802, -0.887, 14.075], [-1.573, -6.319, 14.049], [-3.144, -3.624, 14.044], [-4.686, -0.908, 14.044], [-6.256, 1.823, 14.103], [-7.844, 4.516, 14.11], [-9.385, 1.8, 14.105], [-1.567, -0.938, 14.079], [-3.135, 1.794, 14.054], [-4.728, -6.313, 14.082], [-9.384, -3.616, 14.054], [-4.708, -4.513, 14.035], [-6.256, -1.802, 14.033], [-0.018, -7.228, 14.088], [-1.599, -4.542, 14.082], [-3.136, -1.82, 14.034], [-4.664, 0.886, 14.078], [-6.25, 3.631, 14.07], [-7.823, 0.885, 14.072], [-0.021, -1.808, 14.069], [-1.554, 0.919, 14.085], [-3.12, -7.252, 14.092], [-7.833, -4.481, 14.082], [-0.757, -3.483, 16.34], [-4.728, -2.737, 16.006], [-3.4, -6.549, 16.342], [-2.142, -10.526, 16.32], [-8.704, -2.024, 16.336], [-7.388, -5.827, 16.358], [-6.1, 1.072, 16.337], [-1.051, -5.864, 17.926], [-5.155, -4.873, 18.024], [-3.895, -8.841, 17.943], [-2.683, -2.023, 18.05], [-9.312, -4.382, 17.932], [-7.871, 2.671, 17.93], [-6.386, -1.34, 18.04], [-0.266, -1.193, 20.491], [-4.293, -0.418, 20.491], [-2.95, -4.293, 20.491], [-1.608, -8.168, 20.491], [-8.32, 0.357, 20.491], [-6.978, -3.518, 20.491], [-5.635, -7.394, 20.491], [-0.713, -3.518, 22.001], [-4.74, -2.743, 22.001], [-3.398, -6.618, 22.001], [-2.055, -10.494, 22.001], [-8.768, -1.968, 22.001], [-7.425, -5.843, 22.001], [-6.083, 1.132, 22.001], [-1.16, -5.843, 24.272], [-5.188, -5.068, 24.272], [-3.845, -8.944, 24.272], [-2.503, -1.968, 24.272], [-9.215, -4.293, 24.272], [-7.873, 2.682, 24.272], [-6.53, -1.193, 24.272], [-0.266, -1.193, 25.783], [-4.293, -0.418, 25.783], [-2.95, -4.293, 25.783], [-1.608, -8.168, 25.783], [-8.32, 0.357, 25.783], [-6.978, -3.518, 25.783], [-5.635, -7.394, 25.783]]}, "work_of_adhesion_is_capped": "The calculated work to part is larger than the metal's own work of cohesion, so the work of adhesion is the latter. The work to part is the interface's, and a margin of under about 0.1 J/m² doesn't settle which would break first.", "notes_on_the_results": {"warnings": ["To fit the cell, the film's area is reduced by over 5%. The metal's surface energy is that strained film's. The comparison with measurements used unstrained ones, so it doesn't test this one.", "The work to part, the contact angle and any cap on the work of adhesion are the strained film's too. A thick film or a drop would shed the strain, and its values would need a less strained cell."]}, "run_times": ["search of a film's placings with PET-MAD (150 atoms): 53 s on 16 vCPUs (Intel Xeon).", "r²SCAN+rVV10 relaxation of a slab, 5 runs (42 to 150 atoms): 87 to 778 s each on 16 vCPUs (AMD EPYC, Intel Xeon).", "r²SCAN+rVV10 relaxation of a metal's crystal and slab, 2 runs (8 atoms): 34 to 100 s each on 16 vCPUs (Intel Xeon)."]}